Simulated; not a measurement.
{"series": "In on Si in 3C-SiC", "what_changes": "the dopant's concentration, and with it the shape of its ordered array", "about": "These values are gathered from the members' own records, and the series may have further members that aren't given here. A pair of members is compared in the methods that have both. The methods disagree on it if two put it in opposite orders, each by more than any stated margin, and it's otherwise too close to tell if one is within that margin. Signs are counted likewise. A percentage is null where the mean size is within the margin. Agreement between methods doesn't show that they're right.", "quantities": [{"quantity": "the lattice's mean linear strain over the dopants' density, in Å³", "methods_and_checks": ["r²SCAN in VASP 6.6.1 (our patched build): the stress of an ordered supercell, relaxed at the undoped lattice, over the host's stiffness. Against measured lattices, for 17 dopants in Si, Ge, diamond, GaAs, GaSb and two oxides, the median error in the strain over the dopants' density was 0.25 Å³, or 9%, with every sign right, which passed our check. In those oxides, Nb's in SrTiO₃ was 1% too large, and Sn's in In₂O₃ 37% too small. It has no layered host."], "members": [{"member": "0.926% of the Si sites (4.5×10²⁰ cm⁻³)", "note": "In LAK it has a moment. In r²SCAN, TASK and LAK its carriers are neither clearly free nor clearly bound. In r²SCAN, TASK and LAK a band edge isn't well defined.", "r²SCAN": 3.47}, {"member": "1.56% of the Si sites (7.6×10²⁰ cm⁻³)", "note": "In r²SCAN, TASK and LAK it has a moment. In r²SCAN, TASK and LAK its carriers are neither clearly free nor clearly bound. In r²SCAN, TASK and LAK a band edge isn't well defined.", "r²SCAN": 3.49}, {"member": "3.12% of the Si sites (1.5×10²¹ cm⁻³)", "note": "In HSE06, r²SCAN, TASK and LAK it has a moment. In HSE06, r²SCAN, TASK and LAK its carriers are neither clearly free nor clearly bound. In HSE06, r²SCAN, TASK and LAK a band edge isn't well defined.", "r²SCAN": 3.49}, {"member": "3.7% of the Si sites (1.8×10²¹ cm⁻³)", "note": "In HSE06, r²SCAN, TASK and LAK it has a moment. In HSE06, r²SCAN, TASK and LAK its carriers are neither clearly free nor clearly bound. In HSE06, r²SCAN, TASK and LAK a band edge isn't well defined.", "r²SCAN": 3.53}, {"member": "6.25% of the Si sites (3.0×10²¹ cm⁻³)", "note": "In HSE06 and LAK its carriers are neither clearly free nor clearly bound. In HSE06 and LAK a band edge isn't well defined.", "r²SCAN": 3.48}]}]}